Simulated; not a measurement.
{"material": "amorphous SiO₂/largely crystalline HfO₂ with an oxide layer of 75% Tc and 25% Zr", "family": "dipole layers between amorphous silica and largely crystalline hafnia", "design": {"dopant": "Tc", "codopant": "Zr", "share": 25}, "added_cations_1e14_per_cm2": {"Tc": 5.44, "Zr": 1.81}, "method": "Learned potentials made this structure. NEP89 quenched the two films, and PET-MAD relaxed them, and then, with every mass set to 25 u, melted the middle of the stack at 5000 K, held it at 3200 K for 4.5 ps, cooled it to 1400 K in 9 ps and then to 100 K, and relaxed it. r²SCAN at 500 eV (PAW, Γ point, dipole correction) then relaxed it for up to 12 steps, towards 0.12 eV/Å. Atoms tagged 0 stayed where the potentials put them, and those tagged 2 moved as one body. The undoped stacks' and crystalline oxides' values were calculated beforehand in the DFT code, with the same PAW files. A threshold shift is the vacuum step of a blank, which is the same stack with a layer of HfO₂, less this stack's. In trials with Tc alone, no chain of bonds joined the silica to the hafnia in 8 of 11 cells. The shift of such a cell is that of two separate faces with the oxide between them, and not of a bonded gate stack.", "check_against_measurements": "This method missed its check: for six elements, differences between mean shifts were 0.32 V off, where 0.25 was allowed and predicting no change gives 0.44. That supports a large change's direction, and not its size. The other quantities are unchecked. No measured shift was compared for Tc. No measured shift was compared for Zr.", "limits": "There is no silicon channel, gate metal or fixed charge, and the layer was put at the interface by hand. The potentials have no explicit long-range electrostatics. PET-MAD's energies favour large dipoles more than r²SCAN's do, so it probably exaggerates differences between layers. The slab's free faces can set its gap. The melt's height is fixed by an assumed volume for each oxide, which the added thickness mostly repeats.", "note": "This is one small glass. Its step scatters from glass to glass by 0.6 to 1.2 V, depending on the layer, so only the mean of many is a prediction. A state's shares are as the DFT code divides it among the atoms, and another division would give other shares.", "zero_of_the_shifts": "The blank only adds HfO₂ to HfO₂, which should shift nothing, yet its vacuum step lies 0.26 ± 0.05 V from that of the stack with no layer, for an unknown cause. So the zero of these shifts is unsure by about that much, and those from the blank were mostly more negative than the measured ones. This layer's mean shift is negative from the blank and positive from the stack with no layer, so the calculation doesn't show which way it moves a threshold.", "r2SCAN": {"vacuum_step_hafnia_less_silica_eV": -0.488, "slab_gap_eV": 1.383, "highest_filled_state_shares": {"O": 0.95, "Si": 0.0, "Hf": 0.05, "Tc": 0.0, "Zr": 0.0}, "lowest_empty_state_shares": {"O": 0.49, "Si": 0.01, "Hf": 0.0, "Tc": 0.49, "Zr": 0.02}, "threshold_shift_V": -0.059, "largest_force_left_eV_per_angstrom": 1.264, "dopants": {"Tc": {"effective_coordination_number": 3.94, "oxygen_bond_angstrom": 1.736, "share_of_its_oxygens_on_Si": 0.08, "share_of_its_oxygens_on_Hf": 0.35}, "Zr": {"effective_coordination_number": 5.19, "oxygen_bond_angstrom": 2.061, "share_of_its_oxygens_on_Si": 0.42, "share_of_its_oxygens_on_Hf": 0.08}}, "Si_O_Si_bridges": 44, "oxygens_on_one_Si": 8, "O_O_bonds": 0}, "structure_from_the_learned_potentials": {"cell_angstrom": [10.5, 10.5, 32.0], "elements": "O O Si Si O O O O O Si O O O Si Si Si O O Si O Si O O Si O Si O Si O O O O O O O Si Si O Si O Si Si Si O O O Si Si O Si O O O O Si O O Si O O O O O O Si O O O O O Si O Hf O O O O Hf Hf Hf O O O O O Hf O Hf O Hf O O O O Hf Hf O O Hf O O O Hf Hf Hf O O O O Hf O O Hf O O Hf Hf O O O O O O O O Hf O Hf O O O O Hf O O O Hf Hf O Hf O O Hf O O O Tc O O O O O O O O Zr O Zr O O O O O O Tc O O Tc O O O O Tc O Tc O Tc", "tags": "010111000101001111101011001110110110000000100001010000011011101101010011221212221111212121112222121211121222112221121122122111121112122122211212111111111111111111111111111111111", "positions_angstrom": [[4.548, 9.423, 6.534], [9.939, 3.538, 9.533], [1.286, 8.733, 9.143], [0.724, 2.637, 9.982], [2.722, 3.564, 18.406], [3.526, 0.932, 10.967], [8.358, 1.677, 8.704], [8.595, 7.397, 7.998], [8.01, 4.345, 7.809], [4.818, 6.434, 10.466], [7.079, 8.586, 6.044], [0.483, 1.61, 11.2], [4.397, 6.359, 8.921], [4.321, 5.8, 7.424], [5.61, 8.736, 12.172], [3.415, 0.41, 12.522], [8.902, 8.5, 10.382], [3.15, 5.528, 16.735], [7.708, 5.275, 11.253], [0.946, 1.65, 8.686], [9.351, 7.258, 9.454], [2.76, 8.645, 8.456], [5.928, 1.336, 9.938], [2.771, 2.792, 14.12], [8.089, 6.135, 5.818], [7.242, 4.876, 6.465], [7.021, 9.492, 11.834], [4.408, 1.914, 10.028], [4.517, 9.769, 12.738], [6.336, 0.711, 5.562], [4.982, 7.992, 10.865], [3.586, 5.721, 11.25], [6.229, 2.314, 7.602], [0.875, 3.895, 16.491], [2.939, 3.946, 12.978], [0.662, 1.818, 7.076], [0.393, 9.435, 6.468], [3.767, 2.085, 8.536], [6.037, 2.273, 6.004], [2.039, 2.406, 6.5], [8.977, 3.139, 8.273], [6.831, 1.205, 8.602], [0.686, 0.065, 11.644], [0.237, 0.528, 6.169], [6.647, 10.227, 7.981], [4.456, 2.57, 5.863], [3.451, 2.866, 7.119], [8.586, 9.021, 11.888], [1.895, 8.942, 6.027], [3.16, 4.166, 11.393], [9.952, 2.892, 6.99], [6.951, 3.549, 5.492], [3.434, 4.455, 7.401], [9.718, 8.455, 5.875], [8.378, 7.651, 6.41], [4.439, 3.337, 10.8], [1.883, 3.682, 10.477], [3.227, 8.516, 6.882], [9.727, 10.135, 12.185], [7.855, 5.46, 12.874], [1.874, 10.44, 12.745], [3.613, 6.975, 6.554], [3.251, 3.241, 15.632], [6.248, 5.695, 10.721], [6.135, 9.835, 6.484], [8.824, 5.947, 10.292], [0.512, 7.299, 9.32], [8.718, 7.944, 13.082], [0.296, 9.447, 8.082], [5.799, 5.492, 6.858], [2.436, 3.983, 16.869], [1.244, 9.58, 10.486], [1.393, 0.146, 24.978], [5.228, 8.9, 24.499], [6.474, 5.24, 20.848], [0.025, 0.15, 26.451], [0.617, 10.06, 20.437], [9.23, 1.896, 26.078], [1.392, 7.146, 24.977], [9.23, 8.894, 26.081], [8.428, 6.354, 16.134], [8.567, 4.474, 18.241], [6.343, 0.047, 22.89], [10.144, 1.635, 17.57], [5.273, 7.149, 26.457], [7.451, 7.078, 21.008], [8.085, 0.146, 26.506], [5.009, 5.302, 22.296], [2.505, 1.896, 24.694], [0.09, 5.322, 22.4], [1.31, 2.068, 20.714], [6.223, 8.839, 20.851], [0.026, 7.149, 26.451], [8.085, 3.646, 26.505], [3.978, 8.894, 26.082], [6.642, 7.146, 24.983], [6.35, 7.09, 22.789], [10.478, 5.402, 24.493], [2.536, 0.331, 20.935], [7.753, 1.896, 24.694], [9.346, 2.53, 20.569], [1.29, 0.219, 22.79], [7.82, 3.705, 21.342], [1.393, 3.646, 24.977], [4.871, 8.865, 22.383], [8.084, 7.145, 26.507], [5.274, 0.148, 26.455], [7.754, 5.397, 24.694], [7.6, 1.439, 12.916], [5.122, 1.887, 22.315], [7.756, 8.895, 24.695], [5.274, 3.648, 26.457], [3.977, 5.395, 26.083], [1.329, 8.727, 17.306], [3.031, 7.19, 18.993], [3.978, 1.895, 26.084], [10.117, 1.077, 19.401], [3.212, 8.852, 20.979], [10.478, 8.9, 24.494], [5.227, 5.401, 24.499], [0.803, 7.19, 22.909], [0.025, 3.647, 26.449], [2.832, 3.647, 26.505], [1.008, 7.653, 20.545], [6.771, 1.871, 21.091], [10.447, 2.053, 22.385], [6.415, 3.67, 22.874], [6.642, 0.145, 24.983], [9.252, 0.342, 22.371], [9.167, 3.635, 22.803], [1.537, 5.296, 20.91], [2.833, 0.146, 26.505], [7.627, 10.405, 21.253], [10.478, 1.901, 24.492], [2.506, 8.896, 24.691], [1.199, 3.643, 22.878], [9.229, 5.396, 26.079], [6.641, 3.646, 24.983], [5.226, 1.901, 24.499], [2.816, 3.605, 20.431], [3.779, 7.003, 22.289], [2.832, 7.146, 26.504], [0.072, 9.064, 22.199], [2.505, 5.396, 24.692], [2.58, 0.262, 18.752], [9.108, 9.154, 17.285], [8.848, 6.086, 17.83], [3.71, 1.563, 13.617], [7.24, 8.83, 15.306], [6.975, 0.391, 17.136], [8.456, 0.116, 19.508], [1.208, 2.412, 14.158], [9.061, 0.608, 15.249], [3.924, 3.603, 22.31], [3.797, 9.558, 16.481], [10.466, 2.251, 15.685], [5.622, 4.623, 17.821], [7.452, 6.945, 14.227], [8.951, 5.663, 21.27], [3.925, 0.187, 22.469], [10.464, 6.39, 18.107], [8.753, 8.49, 21.604], [1.579, 0.706, 16.069], [3.913, 1.842, 20.57], [2.336, 10.061, 17.146], [6.18, 3.474, 13.803], [7.839, 3.61, 11.356], [2.621, 7.011, 20.585], [3.88, 5.381, 20.483], [7.861, 7.051, 18.932], [5.782, 5.833, 15.343], [8.916, 3.267, 14.386], [8.1, 10.021, 16.251], [5.279, 7.285, 17.583], [4.947, 5.818, 16.859], [5.885, 7.584, 13.264], [7.668, 3.08, 13.155]]}, "structure_after_r2SCAN": {"cell_angstrom": [10.5, 10.5, 32.0], "elements": "O O Si Si O O O O O Si O O O Si Si Si O O Si O Si O O Si O Si O Si O O O O O O O Si Si O Si O Si Si Si O O O Si Si O Si O O O O Si O O Si O O O O O O Si O O O O O Si O Hf O O O O Hf Hf Hf O O O O O Hf O Hf O Hf O O O O Hf Hf O O Hf O O O Hf Hf Hf O O O O Hf O O Hf O O Hf Hf O O O O O O O O Hf O Hf O O O O Hf O O O Hf Hf O Hf O O Hf O O O Tc O O O O O O O O Zr O Zr O O O O O O Tc O O Tc O O O O Tc O Tc O Tc", "tags": "010111000101001111101011001110110110000000100001010000011011101101010011221212221111212121112222121211121222112221121122122111121112122122211212111111111111111111111111111111111", "positions_angstrom": [[4.548, 9.423, 6.534], [9.926, 3.539, 9.538], [1.286, 8.733, 9.143], [0.728, 2.654, 9.966], [2.28, 3.833, 18.159], [3.501, 1.015, 10.964], [8.358, 1.677, 8.704], [8.595, 7.397, 7.998], [8.01, 4.345, 7.809], [4.779, 6.538, 10.457], [7.079, 8.586, 6.044], [0.507, 1.624, 11.178], [4.397, 6.359, 8.921], [4.321, 5.8, 7.424], [5.6, 8.866, 12.134], [3.388, 0.5, 12.517], [8.896, 8.53, 10.325], [2.788, 5.786, 16.399], [7.663, 5.347, 11.194], [0.946, 1.65, 8.686], [9.358, 7.273, 9.438], [2.76, 8.645, 8.456], [5.92, 1.361, 9.935], [2.623, 2.903, 14.009], [8.089, 6.135, 5.818], [7.242, 4.876, 6.465], [7.021, 9.564, 11.738], [4.41, 1.964, 10.022], [4.544, 9.914, 12.73], [6.336, 0.711, 5.562], [4.913, 8.094, 10.872], [3.554, 5.807, 11.22], [6.229, 2.314, 7.602], [0.592, 4.201, 16.138], [2.876, 4.048, 12.886], [0.662, 1.818, 7.076], [0.393, 9.435, 6.468], [3.767, 2.085, 8.536], [6.037, 2.273, 6.004], [2.039, 2.406, 6.5], [8.977, 3.139, 8.273], [6.831, 1.205, 8.602], [0.687, 0.079, 11.626], [0.237, 0.528, 6.169], [6.647, 10.227, 7.981], [4.456, 2.57, 5.863], [3.451, 2.866, 7.119], [8.572, 9.054, 11.821], [1.895, 8.942, 6.027], [3.142, 4.242, 11.318], [9.952, 2.892, 6.99], [6.951, 3.549, 5.492], [3.434, 4.455, 7.401], [9.718, 8.455, 5.875], [8.378, 7.651, 6.41], [4.439, 3.415, 10.751], [1.884, 3.722, 10.399], [3.227, 8.516, 6.882], [9.714, 10.158, 12.132], [7.781, 5.47, 12.817], [1.869, 10.464, 12.734], [3.613, 6.975, 6.554], [3.017, 3.406, 15.516], [6.234, 5.864, 10.7], [6.135, 9.835, 6.484], [8.831, 5.964, 10.276], [0.512, 7.299, 9.32], [8.662, 7.936, 12.979], [0.296, 9.447, 8.082], [5.799, 5.492, 6.858], [2.124, 4.236, 16.624], [1.261, 9.574, 10.489], [0.732, 0.332, 24.597], [4.567, 9.086, 24.117], [5.837, 5.461, 20.466], [-0.636, 0.336, 26.069], [-0.046, 10.271, 20.067], [8.569, 2.081, 25.697], [0.732, 7.332, 24.595], [8.569, 9.08, 25.699], [8.078, 5.883, 16.063], [7.793, 4.454, 18.569], [5.684, 0.237, 22.509], [9.396, 2.099, 17.175], [4.612, 7.335, 26.076], [6.796, 7.284, 20.659], [7.424, 0.331, 26.125], [4.394, 5.494, 21.938], [1.844, 2.082, 24.313], [-0.57, 5.502, 22.033], [0.673, 2.236, 20.278], [5.573, 9.023, 20.486], [-0.635, 7.335, 26.07], [7.424, 3.832, 26.124], [3.316, 9.08, 25.7], [5.981, 7.332, 24.602], [5.718, 7.284, 22.418], [9.817, 5.588, 24.112], [1.9, 0.52, 20.586], [7.092, 2.082, 24.313], [8.689, 2.559, 20.208], [0.646, 0.404, 22.41], [7.194, 3.873, 20.881], [0.732, 3.832, 24.596], [4.226, 9.059, 22.027], [7.423, 7.331, 26.126], [4.612, 0.334, 26.074], [7.093, 5.583, 24.312], [7.154, 1.509, 12.806], [4.491, 2.077, 21.946], [7.095, 9.081, 24.313], [4.613, 3.834, 26.076], [3.316, 5.581, 25.702], [1.796, 8.832, 16.31], [2.428, 7.357, 18.682], [3.317, 2.081, 25.702], [9.4, 1.159, 18.926], [2.562, 9.027, 20.694], [9.818, 9.086, 24.113], [4.566, 5.587, 24.118], [0.156, 7.37, 22.526], [-0.636, 3.833, 26.068], [2.172, 3.833, 26.124], [0.38, 7.872, 20.163], [6.118, 2.057, 20.716], [9.8, 2.2, 21.971], [5.795, 3.869, 22.468], [5.981, 0.331, 24.602], [8.6, 0.488, 22.051], [8.533, 3.81, 22.348], [0.889, 5.516, 20.572], [2.172, 0.332, 26.124], [6.988, 10.593, 20.908], [9.817, 2.087, 24.111], [1.845, 9.082, 24.309], [0.562, 3.801, 22.461], [8.568, 5.582, 25.698], [5.98, 3.832, 24.602], [4.566, 2.087, 24.118], [2.152, 3.795, 20.198], [3.124, 7.183, 21.979], [2.171, 7.332, 26.123], [-0.579, 9.246, 21.832], [1.844, 5.582, 24.311], [2.239, 0.087, 18.509], [9.494, 9.972, 17.372], [8.279, 5.918, 17.816], [3.612, 1.678, 13.592], [7.809, 8.635, 15.502], [7.02, 0.619, 16.453], [7.687, 0.322, 19.111], [1.068, 2.525, 13.946], [9.209, 0.567, 14.758], [3.287, 3.793, 21.986], [3.863, 10.64, 16.15], [10.202, 2.558, 15.411], [5.208, 5.245, 17.753], [7.427, 6.962, 14.178], [8.315, 5.9, 20.912], [3.278, 0.382, 22.118], [9.894, 6.203, 18.11], [8.116, 8.69, 21.196], [1.187, 1.098, 16.127], [3.264, 2.036, 20.239], [2.301, 10.385, 16.752], [5.885, 3.69, 13.616], [7.65, 3.67, 11.227], [1.979, 7.212, 20.273], [3.231, 5.587, 20.182], [7.324, 7.23, 18.518], [5.479, 6.118, 15.195], [8.597, 3.306, 14.21], [8.386, 10.23, 16.043], [4.66, 7.856, 17.157], [4.523, 6.273, 16.624], [5.913, 7.774, 13.278], [7.335, 3.149, 12.998]]}, "run_times": ["melt and quench of 2 cells with the learned potential PET-MAD, 64 runs (177 atoms): 2,389 to 5,946 s each on 4 vCPUs (AMD EPYC, Intel Xeon).", "r²SCAN relaxation, 128 runs (177 atoms): 175 to 1,146 s each on 16 vCPUs (AMD EPYC, Intel Xeon).", "HSE06 single point, 2 runs (177 atoms): 829 to 1,433 s each on 16 vCPUs (AMD EPYC, Intel Xeon)."]}